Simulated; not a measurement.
{"formula": "Ca6Sb2AsP", "space_group": "P2_1/c", "property": "point defect", "of": {"defect": "O on Sb's site"}, "method": {"name": "HSE06 supercell at one k-point, with the atoms held where r²SCAN+rVV10 left them after a search in PBEsol, and corrected for its size", "program": "VASP 6.6.1, with our DFT code for the band gap and the permittivities, and pydefect 0.10.1 for the correction"}, "notes": ["Charges from +1 to −1 were calculated, in a supercell of 60 atoms whose images lie 10.8 Å apart. There, at one mean-value k-point, away from Γ, VASP relaxed 13 defect structures with PBEsol, and then, with r²SCAN+rVV10, the best at each charge that the defect held. A relaxation stops, often at its first step in the second functional, once it is predicted to gain under 4 meV more in the first or 8 meV in the second, and that gain is counted. One that runs out of steps may have up to 50 meV left. The size correction (after Kumagai and Oba) uses a static permittivity of 16 to 28 by axis.", "The remaining notes are on the crystal's structure and ground state.", "The gap in r²SCAN+rVV10 is typically 20 to 30% too narrow, by our tests."], "caution": "Some of these results are doubtful; see the notes after them.", "structure": {"cell": {"a": 7.446, "b": 7.862, "c": 12.933, "beta": 125.13}, "sites": [["Ca", "4e", 0.1357, 0.1926, 0.4413], ["Ca", "4e", 0.251, 0.6976, 0.4402], ["Ca", "4e", 0.3712, 0.0525, 0.2526], ["Sb", "4e", 0.2296, 0.0696, 0.7498], ["As", "2a", 0, 0, 0], ["P", "2d", 0.5, 0, 0.5]], "relaxed_in": "r²SCAN+rVV10", "starting_structure": "a calculated one from the Alexandria database"}, "values": {"host_band_gap_eV": 1.69, "stable_charges": [1, 0, -1], "transition_levels": [{"charges": "+1/0", "above_valence_band_eV": 1.27, "below_conduction_band_eV": 0.43}, {"charges": "0/-1", "above_valence_band_eV": 1.68, "below_conduction_band_eV": 0.01}]}, "ground_state": {"method": "r²SCAN+rVV10", "program": "our DFT code", "energy_above_hull_meV_per_atom": 13, "magnetic_order": "none"}, "notes_on_the_results": {"notes": ["VASP then ran HSE06 on three of the defect's structures and on the perfect cell, with the atoms held. Those are the states that were stable in r²SCAN or might become so, and the hybrid hasn't tested any other charge. The valence-band top is the perfect cell's highest level, moved by r²SCAN's step from its k-point to the true top, and the gap of 1.7 eV is HSE06's by our DFT code. These values leave out spin–orbit coupling, which narrows the ground state's gap by 0.07 eV.", "As the Fermi level rises through the gap, the defect's charge goes from +1 to 0, then −1. (+1/0) lies 1.27 eV above the valence-band top and 0.43 eV below the conduction-band bottom. (0/−1) lies 1.68 eV above the valence-band top and 0.01 eV below the conduction-band bottom.", "Counting from the valence-band top, the study from r²SCAN+rVV10's energies, in the same gap, has (+1/0) at 1.14 eV; (0/−1) at 1.64 eV.", "At a charge of +1, it has 4 Ca at 2.25 to 2.36 Å, where Sb had 8 Ca at 3.14 to 3.77 Å (of which 5 Ca are now 5.00 to 5.57 Å away), and lies 2.2 Å off the site. At a charge of 0, with one unpaired electron and 37% of the atoms' spin on two Ca and one O, it has 4 Ca at 2.23 to 2.32 Å, where Sb had 8 Ca at 3.14 to 3.77 Å (of which 5 Ca are now 4.98 to 5.51 Å away), and lies 2.2 Å off the site, and one Ca atom has moved 0.7 Å towards the defect's site. At a charge of −1, it has 4 Ca at 2.21 to 2.27 Å, where Sb had 8 Ca at 3.14 to 3.77 Å (of which 5 Ca are now 4.95 to 5.42 Å away), and lies 2.3 Å off the site, and one Ca atom has moved 0.7 Å towards the defect's site.", "At a charge of +1, 0 and −1 it has moved so far that it is really an interstitial beside a vacancy. Only the nearest neighbours are listed, so longer bonds may be left out.", "The level (0/−1) lies so near the conduction-band bottom that the charge −1 may not be stable."], "on_the_method": {"known_error": "Twenty donors' levels were 0.13 eV from measured ones on average, but the eight deeper than 0.1 eV were 0.3 off and the worst 1.2."}}, "run_times": {"this_property": ["Our DFT code, r²SCAN single point (20 atoms, 18 k-points): 20 s on 4 vCPUs (AMD EPYC).", "Our DFT code, r²SCAN single point (20 atoms, 72 k-points): 15 s on 16 vCPUs (AMD EPYC).", "Our DFT code, r²SCAN single point with band energies (20 atoms, 18 k-points, bands at 53 k-points): 15 s on 16 vCPUs (AMD EPYC).", "Our DFT code, r²SCAN single point with band energies (20 atoms, 18 k-points, bands at 5 k-points): 20 s on 4 vCPUs (AMD EPYC).", "Our DFT code, HSE06 single point (20 atoms, 24 k-points): 3.8 min on 32 vCPUs (AMD EPYC).", "Our DFT code, r²SCAN single point with band energies (20 atoms, 36 k-points, bands at 4 k-points): 11 s on 16 vCPUs (AMD EPYC).", "Our DFT code, r²SCAN DFPT Γ-point phonons, permittivity and Born charges with their ground state (20 atoms, 36 k-points, further k-points of its own for the field's response): 3.1 min on 16 vCPUs (Intel Xeon).", "pydefect, finite-size charge corrections, 13 runs: 2 to 4 s each on 4 vCPUs (AMD EPYC), summing to 33 s.", "Its runs, timed or not, include those on the perfect crystal, and the semilocal search for the defect's structures."]}}